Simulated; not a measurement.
{"formula": "HfMn4Ge6", "space_group": "Fmm2", "property": "band gap", "method": {"name": "HSE06, without phonons or spin–orbit coupling", "program": "dft", "known_error": "In our tests HSE06 closed several narrow gaps, of up to 0.3 eV, and an optical one of 0.75 eV. A zero can also be false where the real crystal has a lower symmetry."}, "notes": ["The remaining notes are on the crystal's structure and ground state.", "r²SCAN can give a metal moments that are too large, or that the real one lacks, and can choose the wrong order."], "values": {"band_gap_eV": 0.0}, "structure": {"cell": {"a": 8.861, "b": 8.932, "c": 8.819}, "sites": [["Hf", "4a", 0, 0, 0], ["Mn", "8c", 0, 0.1716, 0.451], ["Mn", "8d", 0.1702, 0, 0.5962], ["Ge", "8b", 0.25, 0.25, 0.0144], ["Ge", "8c", 0, 0.1846, 0.7281], ["Ge", "8d", 0.1688, 0, 0.3051]], "relaxed_in": "r²SCAN", "starting_structure": "a guess, made by putting other elements into a known structure and scaling its cell"}, "ground_state": {"method": "r²SCAN", "program": "dft", "energy_above_hull_meV_per_atom": 260, "band_gap_eV": 0.0, "band_gap_with_spin_orbit_eV": 0.0, "magnetic_order": "antiferromagnetic"}, "notes_on_the_results": {"notes": ["The remaining notes are on the crystal's structure and ground state.", "The crystal's relaxation began in space group I-42m with 11 atoms in the primitive cell, and didn't keep that symmetry."]}, "run_times": {"this_property": ["HSE06 single point with band energies (22 atoms, 54 k-points, bands at 12 k-points, spin-polarised): 3.6 min on 32 vCPUs (Intel Xeon).", "HSE06 single point (22 atoms, 54 k-points, spin-polarised): 2.6 min on 16 vCPUs (Intel Xeon).", "Together these used 2.6 vCPU-hours."]}}